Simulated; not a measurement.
{"formula": "Rb3Ba2PaS6", "space_group": "C2/m", "property": "refractive index and optical absorption", "method": {"name": "r²SCAN+rVV10 by independent particles, moved to HSE06's gap, without excitons, local fields, phonons or spin–orbit coupling", "program": "dft", "known_error": "In our tests on 54 crystals with direct gaps over 1.2 eV, it missed the refractive index measured below the gap by 3% on average, while Abbe numbers were about a quarter too high, and absorption near the edge was often only half the measured."}, "notes": ["If p, d or f levels of Pa form a band edge, spin–orbit coupling mixes them, which can brighten a weak or forbidden transition, though not one that parity forbids. r²SCAN+rVV10 misplaces the f levels of Pa, so the transitions from or to them are unreliable.", "The onsets share the error of HSE06's gap. In our three tests on gaps that end in an empty f level, HSE06 without spin–orbit coupling lay 0 to 1.1 eV above the measured optical gap.", "Coordinates of k are in the reciprocal axes of the conventional cell.", "The remaining notes are on the crystal's structure and ground state.", "Few compounds of Pa have been made, so a missing competing phase is likelier than usual.", "The gap in r²SCAN+rVV10 is typically 20 to 30% too narrow, by our tests.", "With spin–orbit coupling a gap in r²SCAN+rVV10 is usually too narrow, so it needn't be nearer the real one than the gap without."], "caution": "Some of these results are doubtful; see the notes after them.", "structure": {"cell": {"a": 7.67, "b": 13.24, "c": 7.943, "beta": 108.9}, "sites": [["Rb", "2a", 0, 0, 0], ["Rb", "4g", 0, 0.3277, 0], ["Ba", "4h", 0, 0.166, 0.5], ["Pa", "2d", 0, 0.5, 0.5], ["S", "4i", 0.2816, 0, 0.7033], ["S", "8j", 0.2123, 0.3554, 0.703]], "relaxed_in": "r²SCAN+rVV10", "starting_structure": "a calculated one from the Alexandria database"}, "values": {"refractive_index_at_long_wavelengths": 2.04, "electronic_permittivity": 4.17, "refractive_index_at_589_nm": 2.13, "refractive_index_at_589_nm_by_polarisation": {"perpendicular to the ab plane": 2.08, "along b": 2.15, "along a": 2.16}, "birefringence_at_long_wavelengths": 0.06, "birefringence_at_589_nm": 0.073, "abbe_number": 15, "onset_of_direct_absorption_at_1_per_μm_eV": 3.62, "onset_above_band_gap_eV": 0.26, "onset_of_direct_absorption_at_10_per_μm_eV": 3.68, "direct_absorption_at_589_nm_per_μm": 0, "efficiency_of_an_ideal_solar_cell_0.5_μm_thick_by_direct_absorption_percent": 1.0}, "ground_state": {"method": "r²SCAN+rVV10", "program": "dft", "energy_above_hull_meV_per_atom": 0, "magnetic_order": "none"}, "notes_on_the_results": {"notes": ["Every transition is moved up by 1.05 eV, which makes the least direct gap 3.36 eV, as in HSE06. That is also its band gap.", "The transition across r²SCAN+rVV10's least direct gap, at the zone-boundary point k = (0, 1, 0.5), is forbidden or nearly so: its Kane energy 2|p|²/m is under 0.01 eV. The first transition at that point whose mean Kane energy is 1 eV or more lies 2.07 eV higher.", "Up to 10 eV, the mean ε₂, smoothed by 0.1 eV, has peaks of 3.3 at 4.1 eV, 6.0 at 6.0 eV and 5.5 at 9.0 eV.", "Spin–orbit coupling, which is left out, narrows the least direct gap by 0.10 eV, and may move the onsets by as much."]}, "run_times": {"this_property": ["HSE06 single point with band energies (12 atoms, 3×3×3 k-mesh, bands at 7 k-points): 3.0 min on 16 vCPUs (Intel Xeon).", "r²SCAN+rVV10 single point with independent-particle optics (12 atoms, 45 k-points, 137 bands, k·p interpolation between the k-points): 94 s on 4 vCPUs (Intel Xeon).", "r²SCAN+rVV10 single point with independent-particle optics (12 atoms, 45 k-points, 1 k-point for the optics, 46 empty bands): 59 s on 4 vCPUs (Intel Xeon).", "Together these used 58 vCPU-minutes."]}}